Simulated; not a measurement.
{"formula": "TlSrCeCl6", "space_group": "P-31c", "property": "band gap", "method": {"name": "HSE06, without phonons or spin–orbit coupling", "program": "dft", "known_error": "We have no test on such magnets, and in our tests on 44 magnetic insulators of 3d metals HSE06 missed the measured gap by 0.7 eV on average."}, "notes": ["Spin–orbit coupling, which is left out, may narrow this gap.", "In our tests on 202 insulators with thallium, it took 0.15 eV off the gap in the median, and up to 1.0.", "The remaining notes are on the crystal's structure and ground state.", "r²SCAN+U can choose the wrong magnetic order, or give one to a crystal that really has none."], "caution": "The crystal's structure or ground state is in some doubt; see the notes after the results.", "structure": {"cell": {"a": 7.503, "c": 13.004}, "sites": [["Tl", "2b", 0, 0, 0], ["Sr", "2c", "1/3", "2/3", 0.25], ["Ce", "2d", "2/3", "1/3", 0.25], ["Cl", "12i", 0.0125, 0.3714, 0.6325]], "relaxed_in": "r²SCAN+U (U = 1 eV on Ce)", "starting_structure": "a calculated one from the Alexandria database"}, "values": {"band_gap_eV": 4.83, "gap_type": "direct", "valence_top_at": "M", "conduction_bottom_at": "M", "least_direct_gap_eV": 4.83, "band_gap_with_spin_orbit_eV": null, "sizes_of_the_largest_moments_within_atomic_spheres_μB": {"Ce": 0.98}}, "ground_state": {"method": "r²SCAN+U", "program": "dft", "energy_above_hull_meV_per_atom": 60, "band_gap_eV": 2.16, "band_gap_with_spin_orbit_eV": 2.07, "magnetic_order": "ferromagnetic", "kind_of_order_is_decided_in_this_method": false}, "notes_on_the_results": {"notes": ["Both edges belong to the majority spin.", "The valence bands are as high at Γ, to within 0.01 eV.", "HSE06 with spin–orbit coupling isn't set up here for magnets. The change that the coupling makes in r²SCAN+U would leave a gap of 4.74 eV, but what it does to this partly filled shell there needn't hold in HSE06.", "The remaining notes are on the crystal's structure and ground state.", "The magnetic order is undecided, since the lowest states are too close to rank with confidence. The spins lie 7.5 Å or more apart and hardly couple, so they would be paramagnetic at all but the lowest temperatures."]}, "run_times": {"this_property": ["HSE06 single point with band energies (18 atoms, 18 k-points, bands at 2 k-points, spin-polarised): 7.2 min on 16 vCPUs (Intel Xeon)."]}}